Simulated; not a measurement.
{"formula": "RbTl2UCl8", "space_group": "P2/m", "property": "orbital make-up of the electronic states", "method": {"name": "r²SCAN+rVV10, with Löwdin's projections of the states", "program": "our DFT code", "known_error": "In our tests on 61 crystals, our DFT code and VASP agreed within 0.05 eV on a centre and 1 point on a share nine times in ten, but another choice of orbitals often changes a share by 10 to 60% of itself, and typically moves a centre by 0.1 eV, or by 0.3 for an early metal's d and 0.7 for a metal's p."}, "notes": ["Our DFT code projects the states on free atoms' orbitals, made orthogonal by Löwdin's method, and our own script averages over energy, so counts and shares are approximate.", "A shell's centre is the mean energy of the middle 80% of its filled states, over all its element's atoms, and its marks are the means around their 10% and 90% points. Its count includes its share of the bonds, so a formally empty shell has one too.", "Energies are from the valence-band top, and states are counted down to −12 eV, or −17 for Rb 4p, Tl 6s, Tl 6p, U 6d and Cl 3p. A shell may have gaps between its marks, so its centre is a mean and needn't be a level. Weight in a distant band can pull a mark far out, and the centre too.", "In reality the 5f states of U are much changed by spin–orbit coupling and by correlation, which are left out, so their figures are only a rough guide.", "The shares of the highest filled and the lowest empty state are means over any states that are degenerate with them. Those within 0.3 eV can differ, since a flatter band nearby can outweigh that state.", "The rest of the states lies in shells that aren't named, such as most elements' outer s, or in no orbital, as between the atoms. Most metals' empty p shells aren't projected on, so their neighbours' counts and shares take in part of that weight.", "The d shell of U is wide enough to take in part of the neighbours' states, so its weight in the filled states can be too high.", "These states are calculated without spin–orbit coupling, which would split Rb 4p and Tl 6p.", "The remaining notes are on the crystal's structure and ground state.", "A partly filled 5f shell has several states in r²SCAN, and a calculation can end in one that is up to 0.1 eV per atom above the lowest, with another gap and another ranking of the magnetic orders. In our tests against measurement, r²SCAN bound uranium's fluorides and chlorides too strongly, by 0.06 to 0.24 eV per atom, and most at its highest valences.", "The ground state's moments on uranium are the spins alone, without the orbital moments that spin–orbit coupling brings. The real moments on uranium, and their order, may be quite different, or they may vanish.", "r²SCAN puts the filled 5f levels of uranium too high and the empty ones too low, so the real gap may be much wider than r²SCAN's, as it was by 1.5 to 2 eV in our tests of three dioxides.", "r²SCAN+rVV10 can choose the wrong magnetic order, or give one to a crystal that really has none."], "caution": "The crystal's structure or ground state is in some doubt; see the notes after the results.", "structure": {"cell": {"a": 5.796, "b": 9.689, "c": 7.308, "beta": 106.59}, "sites": [["Rb", "1a", 0, 0, 0], ["Tl", "2l", 0.5, 0.2242, 0.5], ["U", "1b", 0, 0.5, 0], ["Cl", "2m", 0.5729, 0, 0.2611], ["Cl", "2n", 0.4256, 0.5, 0.2091], ["Cl", "4o", 0.0693, 0.3085, 0.7819]], "relaxed_in": "r²SCAN+rVV10", "starting_structure": "a calculated one from the Alexandria database"}, "values": {"filled_shells": {"Rb 4p": {"electrons_per_atom": 6.0, "centre_eV": -9.37, "lower_mark_eV": -9.4, "upper_mark_eV": -9.3}, "Tl 6s": {"electrons_per_atom": 1.9, "centre_eV": -3.09, "lower_mark_eV": -4.6, "upper_mark_eV": -0.2}, "Tl 6p": {"electrons_per_atom": 0.7, "centre_eV": null, "lower_mark_eV": null, "upper_mark_eV": -0.4}, "U 6d": {"electrons_per_atom": 2.4, "centre_eV": null, "lower_mark_eV": null, "upper_mark_eV": -2.9}, "U 5f": {"electrons_per_atom": 2.7, "centre_eV": -1.66, "lower_mark_eV": -2.9, "upper_mark_eV": -0.4}, "Cl 3p": {"electrons_per_atom": 5.3, "centre_eV": -2.37, "lower_mark_eV": -4.0, "upper_mark_eV": -0.8}}, "shares_within_0.3_eV_of_the_valence_band_top_percent": {"Cl 3p": 64, "Tl 6s": 26, "Tl 6p": 5, "U 5f": 3, "U 6d": 1, "the rest": 1}, "shares_within_0.3_eV_of_the_conduction_band_bottom_percent": {"U 5f": 81, "Cl 3p": 16, "the rest": 2}, "shares_of_the_highest_filled_state_percent": {"Cl 3p": 63, "Tl 6s": 27, "Tl 6p": 5, "U 5f": 4, "the rest": 1}, "shares_of_the_lowest_empty_state_percent": {"U 5f": 79, "Cl 3p": 18, "Tl 6p": 1, "the rest": 3}, "other_spins_edge_below_the_valence_band_top_eV": 0.0, "other_spins_edge_above_the_conduction_band_bottom_eV": 0.29, "top_and_bottom_have_opposite_spins": true}, "ground_state": {"method": "r²SCAN+rVV10", "program": "our DFT code", "energy_above_hull_meV_per_atom": 73, "magnetic_order": "ferromagnetic", "kind_of_order_is_decided_in_this_method": false}, "notes_on_the_results": {"notes": ["Part of Tl 6p lies far down, among the s bands, which pull its lower mark down to −14.0 eV, and can pull its centre too, which comes out at −4.36 eV, so neither is given as a value.", "Part of U 6d lies far down, among the s bands, which pull its lower mark down to −15.1 eV, and can pull its centre too, which comes out at −5.96 eV, so neither is given as a value.", "The highest energy at which Rb 4p holds most of the states is −9.18 eV, and the next band begins 4.40 eV above that.", "The remaining notes are on the crystal's structure and ground state.", "The crystal's relaxation moved far from the starting structure.", "The crystal's strongest bonds, judged by their lengths, formed layers before its relaxation, and now form a three-dimensional network.", "The magnetic order is undecided, since the lowest states are too close to rank with confidence."]}, "run_times": {"this_property": ["Our DFT code, r²SCAN+rVV10 single point with density of states (12 atoms, 60 k-points, 480-point k-mesh for the density of states, spin-polarised): 2.1 min on 16 vCPUs (Intel Xeon)."]}}